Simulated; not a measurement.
{"title": "HF breaking the Si–Si back bond of (*O)(*Si)(*SiH)SiF, on Si(100)-(2×1), with one H on each dimer atom", "sort": "cleavage of a back bond", "process": "chemical etching, by neutral molecules or atoms in a vacuum, with no ions, light or solvent", "equation": "(*O)(*Si)(*SiH)SiF + HF(g) → (*O)(*SiH)SiF₂ + *SiH", "notation": "A star marks an atom that is bound to the rest of the solid, a dot a dangling bond, and (g) one molecule or atom in the gas.", "surface": "Si(100)-(2×1), with one H on each dimer atom. An O atom was put into one of the reacting atom's bonds to the solid. On the reacting Si atom, F took the place of H.", "molecules": ["HF, hydrogen fluoride"], "series": [{"series": "A molecule breaks one of a surface atom's bonds (the etchant: HF; the surface: Si(100)-(2×1), with one H on each dimer atom; the site: 1; the bond: to *Si (a back bond); the atom's end groups: F; the atom's bonds to the solid: 3; the O atoms in its back bonds: 1)", "what_changes": "the proton's relay", "here": "none"}, {"series": "A molecule breaks one of a surface atom's bonds (the etchant: HF; the proton's relay: none; the surface: Si(100)-(2×1), with one H on each dimer atom; the site: 1; the atom's end groups: F; the atom's bonds to the solid: 3; the O atoms in its back bonds: 1; the kind of bond: one to the solid)", "what_changes": "the bond", "here": "to *Si (a back bond)"}, {"series": "A molecule breaks one of a surface atom's bonds (the etchant: HF; the proton's relay: none; the surface: Si(100)-(2×1), with one H on each dimer atom; the site: 1; the bond: to *Si (a back bond); the atom's end groups: F; the atom's bonds to the solid: 3)", "what_changes": "the O atoms in its back bonds", "here": "1"}], "method": {"slab": "The slab was cut from the bulk crystal, with 7 atomic layers and an H-capped back. The lowest 2 layers and their H are held. For this record DFT relaxed all but the 32 held atoms of the slab's 81 (Si₅₆H₂₃OF), in a periodic cell of 10.87 by 10.87 Å at 90° (1.18 nm²) that is 25 Å high.", "dft": "Plane-wave PAW DFT, with a cutoff of 570 eV (around which the plane waves fade out), a 2×2 mesh of k-points shifted from Γ by 0.5 and 0.5 of a step, Gaussian smearing of 0.01 eV and a dipole correction. Each gas is one molecule in a box, at the same cutoff. Structures were converged on r²SCAN+rVV10's own forces, to 0.03 eV/Å unless a doubt says otherwise, by our optimiser, in which a learned potential only chooses the next point. Each energy is then a single point with a search for lower electronic states, magnetic ones included. The values in HSE06-D3(BJ), rev-vdW-DF2, RPBE and ωB97M-V are such single points on r²SCAN+rVV10's structures, and not those methods' own minima or saddles. RPBE has no dispersion term, so can put a state that dispersion binds, as it does a large adsorbed molecule, far too high.", "search": "Paths were searched with the potential PET-MAD (PET-MAD-S 1.6, learned from r²SCAN without spin), with D3(BJ) added. From 1 choice of reacting atoms it relaxed 98 poses with the bonds half made, tried to climb from 4 of them to saddles, and drove the bonds from 10 other starts, and found 14 paths, repeats included. 2 of the lowest paths were then tried in DFT. The record gives one that runs downhill from the gas if there is one, and otherwise the lowest, preferring those without side reactions. Each saddle has a negative curvature in DFT, and was followed down on both sides. A lower path, or another reaction altogether, may exist. Any barrier between the gas and the path's start wasn't searched for in DFT. Beside those counts, a second search from 23 new starts, with another learned potential, offered DFT one further path. The path that is given came from it. The lowest product was also sought by a second search, from new starts.", "clusters": "A value “on a cluster” is the slab's in ωB97M-V, plus the named method's less ωB97M-V's on H14F2OSi8, which is cut from each structure around the reacting atoms, with H on its 10 cut bonds. A gas is its own cluster. Those runs are the DFT code's, all-electron and scalar-relativistic, with the functionals in x2c-TZVPPall with added diffuse functions, and with no counterpoise correction. CCSD(T) is on restricted Hartree–Fock orbitals, with a frozen core and frozen natural orbitals, in x2c-TZVPPall, and MP2 adds the step to x2c-QZVPPall with diffuse functions, without extrapolating. Whatever the cluster leaves out, such as most of a molecule's binding by dispersion, stays the hybrid's. As a test of the cut, the change from r²SCAN+rVV10 to ωB97M-V in the barrier differs by 0.02 eV between cluster and slab, or 1% of that value.", "zero_point_terms": "They are harmonic, from the vibrations of 12 atoms at and around the reacting bonds, with all the others held.", "warnings": "The optimiser's points go through the program's interface for dynamics, which can warn of a trajectory's energy whenever the search jumps to an unrelated structure. A real change of electronic state at a given structure shows against its single point, and is then listed as a doubt."}, "known_errors": ["Where 17 saddles from the same search were set against experiments, mostly for small molecules on silicon and metals, r²SCAN+rVV10's energy from the gas was off by 0.38 eV on average (70% of their mean size), and too low in 16. Against seven measured activation energies of eliminations from silanes, halodisilanes and germanes in the gas, r²SCAN+rVV10 with zero-point terms was off by 0.18 eV on average (8%), and missed our mark on the changes between like reactions (0.28 eV off, or about 100% of their mean size). On those molecules ωB97M-V (7%) and CCSD(T) (5%) met our marks. The highest step of one atom's removal didn't predict the measured activation energies of eight whole etches of Si and SiO₂, and missed our mark. Three of those, all by halogens or their atoms, had a stage for which no path to a stable product was found, and the other five were off by 0.8 eV on average (about 80%).", "In a random 44 steps with a whole barrier, a harder search from another seed moved that by a mean 0.04 eV (3%), and lowered no highest saddle by over 0.05 eV, but in two it found only a barrier 0.3 or 0.5 eV (5 or 48%) higher. Of eight with a partial or stray path, it lowered one by 1.05 eV (75% of those barriers' mean). Of 11 with no barrier, it gave a saddle in one. ", "Energies are electronic ones, extrapolated to no smearing, with no zero-point, thermal or entropy terms and no spin–orbit coupling. They hold for this slab and coverage, and the slab's size wasn't varied for this case."], "doubts": ["This is the flat monohydride, whereas a wafer that was last cleaned in HF is rougher and richer in H."], "reacting_bonds": {"mechanism_searched": "The reacting Si atom gains F, and the Si atom from which it parts gains H.", "site_and_mechanism": "directly", "bonds_to_form": ["Si49–F82", "Si41–H83"], "bonds_to_break": ["F82–H83", "Si49–Si41"]}, "outcome": "One saddle was found on the path.", "values": [{"quantity": "barrier", "definition": "The energy of the saddle less that of the adsorbed complex. The path itself starts 0.03 eV above the latter, and no barrier between those two was calculated.", "eV": {"r²SCAN+rVV10": 1.59, "CCSD(T) on a cluster": 1.93, "HSE06-D3(BJ)": 1.73, "rev-vdW-DF2": 1.57, "RPBE": 1.6, "ωB97M-V": 1.79}, "agreement": "The slab's 4 methods with dispersion span 0.22 eV, or 14% of r²SCAN+rVV10's value.", "zero_point_term_to_add_eV": {"r²SCAN+rVV10": -0.11}}, {"quantity": "saddle's energy from the gas", "definition": "The energy of the saddle less that of the reactants apart. It's negative where the saddle lies below the gas's level.", "eV": {"r²SCAN+rVV10": 1.18, "CCSD(T) on a cluster": 1.55, "HSE06-D3(BJ)": 1.38, "rev-vdW-DF2": 1.2, "RPBE": 1.53, "ωB97M-V": 1.4}, "agreement": "The slab's 4 methods with dispersion agree on the sign, and span 0.22 eV, or 19% of r²SCAN+rVV10's value. RPBE, without dispersion, has the same sign as r²SCAN+rVV10.", "zero_point_term_to_add_eV": {"r²SCAN+rVV10": -0.03}}, {"quantity": "reverse barrier", "definition": "The energy of the saddle less that of the path's end.", "eV": {"r²SCAN+rVV10": 2.73, "CCSD(T) on a cluster": 3.09, "HSE06-D3(BJ)": 2.69, "rev-vdW-DF2": 2.58, "RPBE": 2.54, "ωB97M-V": 2.98}, "agreement": "The slab's 4 methods with dispersion span 0.40 eV, or 15% of r²SCAN+rVV10's value.", "zero_point_term_to_add_eV": {"r²SCAN+rVV10": -0.07}}, {"quantity": "adsorption energy", "definition": "The energy of the adsorbed complex less that of the reactants apart. It's negative where the gas binds, before it reacts. Only places near the reacting sites were searched.", "eV": {"r²SCAN+rVV10": -0.4, "CCSD(T) on a cluster": -0.38, "HSE06-D3(BJ)": -0.35, "rev-vdW-DF2": -0.37, "RPBE": -0.08, "ωB97M-V": -0.39}, "agreement": "The slab's 4 methods with dispersion agree on the sign, and span 0.05 eV, or 13% of r²SCAN+rVV10's value. RPBE, without dispersion, has the same sign as r²SCAN+rVV10.", "zero_point_term_to_add_eV": {"r²SCAN+rVV10": 0.07}}, {"quantity": "reaction energy", "definition": "The energy of the path's end less that of the reactants apart. It's negative where the step releases energy. The product is the minimum in which this path ends, and may not be the lowest.", "eV": {"r²SCAN+rVV10": -1.55, "CCSD(T) on a cluster": -1.54, "HSE06-D3(BJ)": -1.32, "rev-vdW-DF2": -1.37, "RPBE": -1.01, "ωB97M-V": -1.58}, "agreement": "The slab's 4 methods with dispersion agree on the sign, and span 0.26 eV, or 17% of r²SCAN+rVV10's value. RPBE, without dispersion, has the same sign as r²SCAN+rVV10.", "zero_point_term_to_add_eV": {"r²SCAN+rVV10": 0.04}}], "rate_constants": {"about": "log₁₀ of rates in s⁻¹ over one saddle at one site, by harmonic transition-state theory. Each takes its method's energies, and r²SCAN+rVV10's quantum vibrations of the atoms that the zero-point terms cover, with those under 50 cm⁻¹ raised to that. The spread is that of the methods with dispersion. It isn't the whole error, since tunnelling, other paths, anharmonic motion and the other atoms' entropy are left out. None is given where a barrier is too low for the theory, or from a molecule that the method binds by under 3kT. They haven't been checked against measurements, and aren't rates of growth or etching.", "tables": [{"of": "From the gas over the saddle. It's for a free site and an ideal gas at 1 Torr, and holds while adsorbed molecules mostly desorb again. None is given where they would mostly fill the site.", "rates": [{"celsius": 25, "log10_per_second": {"r²SCAN+rVV10": -16.2, "CCSD(T) on a cluster": -22.3, "HSE06-D3(BJ)": -19.4, "rev-vdW-DF2": -16.5, "RPBE": -21.9, "ωB97M-V": -19.9}, "spread_in_decades": 6.1}, {"celsius": 250, "log10_per_second": {"r²SCAN+rVV10": -7.9, "CCSD(T) on a cluster": -11.4, "HSE06-D3(BJ)": -9.7, "rev-vdW-DF2": -8.1, "RPBE": -11.2, "ωB97M-V": -10.0}, "spread_in_decades": 3.5}, {"celsius": 600, "log10_per_second": {"r²SCAN+rVV10": -3.4, "CCSD(T) on a cluster": -5.5, "HSE06-D3(BJ)": -4.5, "rev-vdW-DF2": -3.5, "RPBE": -5.4, "ωB97M-V": -4.7}, "spread_in_decades": 2.1}]}, {"of": "From the adsorbed complex over the saddle. The molecule can desorb instead, so this doesn't rank gases by how readily they react.", "rates": [{"celsius": 25, "log10_per_second": {"r²SCAN+rVV10": -12.8, "CCSD(T) on a cluster": -18.5, "HSE06-D3(BJ)": -15.1, "rev-vdW-DF2": -12.5, "RPBE": null, "ωB97M-V": -16.2}, "spread_in_decades": 6.0}, {"celsius": 250, "log10_per_second": {"r²SCAN+rVV10": -1.9, "CCSD(T) on a cluster": -5.2, "HSE06-D3(BJ)": -3.3, "rev-vdW-DF2": -1.8, "RPBE": null, "ωB97M-V": -3.9}, "spread_in_decades": 3.4}, {"celsius": 600, "log10_per_second": {"r²SCAN+rVV10": 3.8, "CCSD(T) on a cluster": 1.9, "HSE06-D3(BJ)": 3.0, "rev-vdW-DF2": 3.9, "RPBE": null, "ωB97M-V": 2.7}, "spread_in_decades": 2.0}]}, {"of": "Backwards from the path's end over the saddle.", "rates": [{"celsius": 25, "log10_per_second": {"r²SCAN+rVV10": -32.2, "CCSD(T) on a cluster": -38.2, "HSE06-D3(BJ)": -31.5, "rev-vdW-DF2": -29.5, "RPBE": -28.9, "ωB97M-V": -36.4}, "spread_in_decades": 8.7}, {"celsius": 250, "log10_per_second": {"r²SCAN+rVV10": -12.7, "CCSD(T) on a cluster": -16.1, "HSE06-D3(BJ)": -12.3, "rev-vdW-DF2": -11.2, "RPBE": -10.8, "ωB97M-V": -15.1}, "spread_in_decades": 4.9}, {"celsius": 600, "log10_per_second": {"r²SCAN+rVV10": -2.3, "CCSD(T) on a cluster": -4.3, "HSE06-D3(BJ)": -2.0, "rev-vdW-DF2": -1.3, "RPBE": -1.1, "ωB97M-V": -3.7}, "spread_in_decades": 3.0}]}]}, "notes": ["A separate search over sites and conformers found no product of this equation alone that lies more than 0.05 eV below this path's."], "states": {"about": "All of these are r²SCAN+rVV10's, unless a key names another method. An atom's number is its place in the cell, and a bonded neighbour is any atom within about 1.3 times the sum of the covalent radii, which at a saddle can be a mere contact. Energies count from the surface before the step, with any arriving gas far away. An imaginary wavenumber is from DFT's curvature along a direction that the optimiser's model gave, so its size is a lower limit. Stiff vibrations are the harmonic ones above 1300 cm⁻¹, of the atoms around the reacting bonds alone. Bader's charges are left out where their basins were doubtful, and on a slab with covalent bonds between like atoms, where their signs can mislead. Löwdin's are on another scale, and are too positive by the electrons that their orbitals miss, as their mean shows. A slab's gap and edges are those of the whole thin slab at its k-points, surface states and underside included, so they aren't the material's own. Those points omit Γ, so they can overstate even the slab's gap, and serve only to compare states. Where a molecule has no bound empty level, its LUMO is a state of its box. The dipole is the whole cell's, and is positive where its positive end is on top.", "in_order": [{"state": "the surface before the step", "is": "a minimum", "lengths_Å": {"Si49–Si41": 2.34}, "stiff_vibrations_per_cm": [2159, 2173], "bonded_neighbours_Å": {"Si41": "Si50 2.34, Si37 2.34, Si49 2.34, Si34 2.38", "Si49": "F81 1.60, O80 1.63, Si41 2.34, Si52 2.40"}, "loewdin_charges_e": {"Si41": -0.08, "Si49": 1.18, "mean of all atoms": 0.04}, "gap_eV": {"r²SCAN+rVV10": 1.84, "HSE06-D3(BJ)": 2.27}, "band_edges_from_the_vacuum_eV": {"r²SCAN+rVV10": {"highest_filled": -5.54, "lowest_empty": -3.7}, "HSE06-D3(BJ)": {"highest_filled": -5.8, "lowest_empty": -3.52}}, "dipole_e_Å": -0.13}, {"state": "the arriving gas", "is": "a molecule of HF", "lengths_Å": {"F82–H83": 0.92}, "stiff_vibrations_per_cm": [4095], "bonded_neighbours_Å": {"F82": "H83 0.92", "H83": "F82 0.92"}, "loewdin_charges_e": {"F82": -0.46, "H83": 0.53, "mean of all atoms": 0.04}, "homo_lumo_gap_eV": {"r²SCAN+rVV10": 9.73, "HSE06-D3(BJ)": 10.74}}, {"state": "the adsorbed complex", "is": "a minimum off the path, the lowest that was found with the gas whole, which may lie at another site", "energy_eV": -0.4, "lengths_Å": {"F82–H83": 0.94, "H83–O80": 1.68, "H83–Si48": 2.7}, "stiff_vibrations_per_cm": [2162, 2173, 3571], "bonded_neighbours_Å": {"Si48": "O80 1.69, Si56 2.33, Si36 2.36, Si33 2.37", "O80": "Si49 1.65, Si48 1.69", "F82": "H83 0.94", "H83": "F82 0.94"}, "loewdin_charges_e": {"Si48": 0.56, "O80": -0.78, "F82": -0.48, "H83": 0.47, "mean of all atoms": 0.04}, "gap_eV": {"r²SCAN+rVV10": 1.83, "HSE06-D3(BJ)": 2.27}, "dipole_e_Å": -0.25}, {"state": "the path's start", "is": "a minimum", "energy_eV": -0.37, "lengths_Å": {"Si49–F82": 3.4, "Si41–H83": 3.32, "F82–H83": 0.93, "Si49–Si41": 2.33}}, {"state": "the saddle", "is": "a saddle", "energy_eV": 1.18, "lengths_Å": {"Si49–F82": 1.93, "Si41–H83": 1.96, "F82–H83": 1.04, "Si49–Si41": 2.73}, "angles_deg": {"H83–F82–Si49": 83, "Si41–Si49–F82": 76, "F82–H83–Si41": 152, "Si49–Si41–H83": 49}, "imaginary_wavenumber_per_cm": 436, "stiff_vibrations_per_cm": [2035, 2146, 2165], "bonded_neighbours_Å": {"Si41": "Si37 2.34, Si50 2.35, Si34 2.40, Si49 2.73", "Si49": "F81 1.61, F82 1.93, O80 1.62, Si52 2.41, Si41 2.73", "F82": "H83 1.04, Si49 1.93", "H83": "F82 1.04"}, "loewdin_charges_e": {"Si41": -0.18, "Si49": 1.33, "F82": -0.36, "H83": 0.38, "mean of all atoms": 0.04}, "gap_eV": {"r²SCAN+rVV10": 1.8, "HSE06-D3(BJ)": 2.23}, "dipole_e_Å": -0.15}, {"state": "the path's end", "is": "a minimum", "energy_eV": -1.55, "lengths_Å": {"Si49–F82": 1.59, "Si41–H83": 1.47, "F82–H83": 2.57, "Si49–Si41": 3.84}, "stiff_vibrations_per_cm": [2159, 2178, 2321], "bonded_neighbours_Å": {"Si41": "H83 1.47, Si50 2.34, Si34 2.34, Si37 2.35", "Si49": "F82 1.59, F81 1.59, O80 1.62, Si52 2.34", "F82": "Si49 1.59", "H83": "Si41 1.47"}, "loewdin_charges_e": {"Si41": 0.11, "Si49": 1.62, "F82": -0.47, "H83": -0.04, "mean of all atoms": 0.04}, "gap_eV": {"r²SCAN+rVV10": 1.89, "HSE06-D3(BJ)": 2.31}, "dipole_e_Å": -0.19}]}, "structures": {"about": "Positions in Å of the reacting groups and the atoms that hold them, with the vacuum along +z. The minima and saddles are r²SCAN+rVV10's. The slab is periodic in its plane, so two bonded atoms may be printed a cell apart.", "the path's start": "Si34 2.72 8.15 12.50; Si37 5.47 5.43 12.23; Si41 4.24 6.77 13.70; Si49 3.60 5.08 15.18; Si50 6.01 7.67 14.93; Si52 5.06 3.18 14.99; O80 2.03 4.74 14.97; F81 3.68 5.65 16.70; F82 2.69 8.10 16.44; H83 3.05 7.30 16.75", "the saddle": "Si34 2.75 8.12 12.52; Si37 5.44 5.42 12.29; Si41 4.21 6.71 13.81; Si49 3.46 4.78 15.58; Si50 6.04 7.70 14.90; Si52 5.12 3.13 15.00; O80 2.00 4.82 14.88; F81 3.16 4.08 17.00; F82 3.40 6.41 16.61; H83 3.72 6.83 15.71", "the path's end": "Si34 2.72 8.23 12.39; Si37 5.39 5.42 12.27; Si41 4.19 6.90 13.64; Si49 3.49 4.03 16.10; Si50 5.96 7.69 14.94; Si52 5.23 2.87 15.05; O80 2.27 4.45 15.11; F81 2.89 3.08 17.22; F82 3.95 5.34 16.86; H83 3.27 6.17 14.53"}, "run_times": ["relaxations with the learned potential PET-MAD and D3(BJ) (81 atoms): 48 s on 8 vCPUs (AMD EPYC).", "r²SCAN+rVV10 relaxation, with the learned potential PET-MAD choosing the steps, 7 runs (81 to 83 atoms): 34 to 131 s each on 16 vCPUs (AMD EPYC, AMD EPYC 9755, Intel Xeon, Intel Xeon 6975P-C).", "r²SCAN+rVV10 single point, with a search for lower electronic states, 10 runs (81 to 83 atoms): 51 to 182 s each on 16 vCPUs (AMD EPYC, Intel Xeon).", "search for the step's paths with the learned potential PET-MAD and D3(BJ) (83 atoms): 787 s on 16 vCPUs (Intel Xeon).", "starts for a second search with the learned potential PET-MAD and D3(BJ) (83 atoms): 243 s on 8 vCPUs (AMD EPYC).", "searches for saddles and their ends with a learned potential, and not DFT (83 atoms): 36 s on one shared H100.", "single points on a second search's paths with the learned potential PET-MAD and D3(BJ) (83 atoms): 36 s on 4 vCPUs (AMD EPYC).", "r²SCAN+rVV10 relaxation of a molecule in the DFT code, with the learned potential PET-MAD choosing the steps (2 atoms): 11 s on 8 vCPUs (AMD EPYC).", "r²SCAN+rVV10 single point of a molecule in the DFT code, with a search for lower electronic states (2 atoms): 17 s on 8 vCPUs (AMD EPYC).", "r²SCAN+rVV10 search for saddles and their ends in the DFT code, with the learned potential PET-MAD choosing the steps (83 atoms): 723 s on 16 vCPUs (Intel Xeon 6975P-C).", "search for the lowest product with the learned potential PET-MAD and D3(BJ) (83 atoms): 167 s on 16 vCPUs (AMD EPYC).", "first guesses at the step's saddles with the learned potential PET-MAD and D3(BJ) (83 atoms): 286 s on 16 vCPUs (AMD EPYC).", "relaxations with a learned potential, and not DFT (83 atoms): 35 s on one shared H100.", "checks of the proposed structures with the learned potential PET-MAD and D3(BJ) (83 atoms): 13 s on 8 vCPUs (AMD EPYC).", "rev-vdW-DF2 single point of a molecule in the DFT code, with a search for lower electronic states (2 atoms): 9 s on 8 vCPUs (AMD EPYC).", "RPBE single point of a molecule in the DFT code, with a search for lower electronic states (2 atoms): 6 s on 8 vCPUs (AMD EPYC).", "HSE06-D3(BJ) single point of a molecule in the DFT code, with a search for lower electronic states (2 atoms): 12 s on 8 vCPUs (AMD EPYC).", "ωB97M-V single point of a molecule in the DFT code, with a search for lower electronic states (2 atoms): 30 s on 8 vCPUs (AMD EPYC).", "rev-vdW-DF2 single point, with a search for lower electronic states (81 atoms): 33 s on 16 vCPUs (AMD EPYC).", "RPBE single point, with a search for lower electronic states (81 atoms): 37 s on 16 vCPUs (AMD EPYC).", "HSE06-D3(BJ) single point, with a search for lower electronic states (81 atoms): 15 s on one H200.", "ωB97M-V single point, with a search for lower electronic states (81 atoms): 34 s on one H200.", "rev-vdW-DF2 single points on 3 structures in the DFT code, with a search for lower electronic states (83 atoms): 181 s on 16 vCPUs (Intel Xeon).", "RPBE single points on 3 structures in the DFT code, with a search for lower electronic states (83 atoms): 108 s on 16 vCPUs (AMD EPYC).", "HSE06-D3(BJ) single points on 3 structures in the DFT code, with a search for lower electronic states (83 atoms): 785 s on 16 vCPUs (AMD EPYC).", "ωB97M-V single points on 3 structures in the DFT code, with a search for lower electronic states (83 atoms): 10,868 s on 16 vCPUs (Intel Xeon).", "r²SCAN+rVV10 force constants by finite differences in the DFT code, 4 runs (81 to 83 atoms): 367 to 1,265 s each on 16 vCPUs (AMD EPYC, Intel Xeon).", "r²SCAN+rVV10 force constants by finite differences in the DFT code (2 atoms): 25 s on 8 vCPUs (AMD EPYC).", "single points of a molecule or a capped cluster in HSE06-D3(BJ), ωB97M-V, r²SCAN+rVV10, in a triple-zeta basis, in the DFT code, 5 runs (2 to 25 atoms): 3 to 132 s each on 8 vCPUs (AMD EPYC, Intel Xeon).", "CCSD(T) of a molecule or a capped cluster in a triple-zeta basis, with MP2 in a quadruple-zeta one, in the DFT code, 4 runs (23 to 25 atoms): 167 to 615 s each on 32 vCPUs (AMD EPYC, Intel Xeon).", "CCSD(T) of a molecule or a capped cluster in a triple-zeta basis, with MP2 in a quadruple-zeta one, in the DFT code (2 atoms): 4 s on 8 vCPUs (AMD EPYC)."]}